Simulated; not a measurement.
{"fragment": "Ir(acac)3", "formula": "IrC15H21O6", "covered_by": "CO*, 6 in the cell, or 3.7 a nm²", "abbreviations": {"acac": "acetylacetonate, C5H7O2"}, "face": "Ir(111)", "about": "Part of a network of reactions for the thermal atomic layer deposition of Ir on itself. The slab was cut from the crystal at rev-vdW-DF2's lattice (a = 3.859 Å), and is 11.1 Å thick, with its lowest 67% of atoms held. In rev-vdW-DF2's tests of this slab with Cl, CO and an adatom, a finer k-mesh than the energies' moved an energy of adsorption by up to 0.02 eV (1.0%), a wider cell (where the site was the same) by 0.05 eV (2.3%), and more held layers by 0.06 eV (2.9%), where the percentages are of those energies' mean size.", "method": "Plane-wave PAW DFT in our DFT code. rev-vdW-DF2 made the structures and vibrations, from starts that learned potentials proposed, and r²SCAN+rVV10, optB88-vdW and RPBE are single points on those structures. optB88-vdW is close kin to rev-vdW-DF2, so their agreement shows little. RPBE has no dispersion, so it binds large fragments too weakly, to the slab and to each other. A star marks what is adsorbed. Energies are electronic, with no zero-point energy unless they say so. PET-MAD ran with D3 dispersion. The slab is Ir150, with its lowest 100 atoms held, in a cell of 1.61 nm² by 32.5 Å, with a dipole correction. Its k-mesh is 2×2 shifted for structures and 3×3 shifted for energies, which are extrapolated from a Gaussian smearing of 0.2 eV. Each energy had a search for lower electronic states. rev-vdW-DF2's also tested for a magnet, and the other methods have spin only where it found one. In a bond or a structure the slab's atoms are marked (s) and the layer's (l), and z is from the slab's highest atom under the layer alone. Atoms count as bonded within 1.22 times the sum of their covalent radii plus 0.1 Å, and hollows of different stacking aren't told apart. Wavenumbers are with the slab held still, so by the reduced mass the stretch of a bond to one of its atoms is too low, by up to about half where that atom is much the lighter. The layer is held still too, so the stretch of a heavy atom's bond to one of its light atoms can be several times too low. The layer's copies are spectators, and whatever the equation names is added to them. Every structure has that same count, which stay whole on the slab but are arranged anew, and its energy is taken against the layer alone, as its own search arranged it, which needn't be the lowest way. What is added can squeeze the spectators into the rest of a small cell, which can cost more than on a wide face at this coverage. Only a metal atom that is added, bare or in a complex, may bond to spectators, and not if one of its ligands is their like. Any other bond to one counts as another species, and so as another step. Whether such a layer would form, or last at a process's temperature, isn't tested here.", "the_layer_alone_in_rev-vdW-DF2": {"copies_by_their_bonds": {"C to 1 Ir": 6}}, "known_errors": ["Against 9 binding energies of H, O and small molecules on Ru, Rh and Ir, derived from measurements, the mean absolute error was 0.33 eV (29% of the mean size) in rev-vdW-DF2, 0.49 (43%) in r²SCAN+rVV10, 0.33 (29%) in optB88-vdW and 0.29 (25%) in RPBE. In rev-vdW-DF2, all of them were too strong. RPBE's error is mostly that of NH₃ and two alkanes, which it binds too weakly or not at all. In rev-vdW-DF2, 7 differences between them of over 0.2 eV (0.61 on average) were 25% off, and 100% had the right sign. So rev-vdW-DF2 missed our pass mark (0.2 eV and 25%, with differences under 50% off and 85% right in sign). Trends between faces are barely tested. No measured case had a halogen, a precursor or a large ligand, or was on Mo or a compound.", "In all 26 whole reactions that were checked against tabulated enthalpies (of metal halides, carbonyls and RuO₄), all four methods put the way from the gaseous precursor to the film too far uphill, by a mean 1.6 to 1.9 eV a molecule (47% to 57% of the mean size). Their spread doesn't show this error, and how it's shared among the steps is unknown.", "That check is of clean faces. Among spectators only two values were checked, water's binding among O on Ru and CO's barrier to burning among O on Rh (with 0.44 of a layer, against the measured 0.5), and the mean absolute error was 0.18 eV (20% of the mean size) in rev-vdW-DF2, 0.33 (37%) in r²SCAN+rVV10, 0.18 (21%) in optB88-vdW and 0.27 (30%) in RPBE. These are too few for a pass.", "A lower arrangement may exist. A fragment that is no step's reactant has seldom had such a start.", "Of 161 random states and tops on covered faces, a search twice as long from another seed found one lower by over 0.1 eV for 29 (18%), by 1.12 eV at most, and only a higher one for 25. It found one for 1 of the 2 that had none.", "In 14 random cases with no spin in the narrower cells, VASP's r²SCAN+rVV10 gave the saddles' heights over their two ends within 0.008 eV of this program's on average (1.0% of their mean size), and 0.04 eV at worst."], "search": "The learned potential PET-MAD relaxed 56 starts, and then 32 changes to the lowest. The starts brought the free molecule down onto the layer or into a hole in it, or took its poses from the clean face, so a lower form may lie behind a barrier. One more had DFT's state on the clean face, held while the spectators settled. Another learned potential relaxed the lowest again. DFT relaxed 6 of the proposed structures.", "reaction": "Ir(acac)3(g) → Ir(acac)3*", "its_energy_eV": {"covered": {"rev-vdW-DF2": -1.6, "r²SCAN+rVV10": -2.47, "optB88-vdW": -1.68, "RPBE": 2.87, "range": "5.34 eV, 248% of their mean size (0.87 eV without RPBE)", "signs": "differ, but only by RPBE's"}, "clean": {"rev-vdW-DF2": -2.22, "r²SCAN+rVV10": -3.06, "optB88-vdW": -2.22, "RPBE": 1.53}}, "rise_from_the_clean_face_eV": {"rev-vdW-DF2": 0.62, "r²SCAN+rVV10": 0.59, "optB88-vdW": 0.54, "RPBE": 1.34, "range": "0.80 eV, 104% of their mean size (0.08 eV without RPBE)", "signs": "agree"}, "in_rev-vdW-DF2": {"bonded": "C to 1 Ir (×4); O to 1 Ir (×2)", "bonded_on_the_clean_face": "C to 1 Ir (×4); O to 1 Ir (×2)", "bonds_to_the_slab_Å": {"C8–Ir(s)": [2.21], "C10–Ir(s)": [2.18], "O15–Ir(s)": [2.11], "C36–Ir(s)": [2.19], "C38–Ir(s)": [2.15], "O43–Ir(s)": [2.12]}, "own_bonds_Å": {"C2–C6": 1.5, "Ir1–O7": 1.99, "C6–O7": 1.27, "C6–C8": 1.46, "C8–C10": 1.51, "C10–C11": 1.52, "Ir1–O15": 2.08, "C10–O15": 1.44, "C16–C20": 1.5, "Ir1–O21": 2.0, "C20–O21": 1.29, "C20–C22": 1.4, "C22–C24": 1.4, "C24–C25": 1.5, "Ir1–O29": 2.0, "C24–O29": 1.29, "C30–C34": 1.5, "Ir1–O35": 2.0, "C34–O35": 1.27, "C34–C36": 1.46, "C36–C38": 1.51, "C38–C39": 1.52, "Ir1–O43": 2.07, "C38–O43": 1.44}, "bader_charge_e": -0.3, "bader_charges_e": {"Ir1": 1.57, "C2": 0.01, "C6": 0.78, "O7": -1.06, "C8": -0.12, "C10": 0.36, "C11": 0.03, "O15": -0.94, "C16": 0.02, "C20": 0.72, "O21": -1.05, "C22": -0.04, "C24": 0.72, "C25": 0.03, "O29": -1.05, "C30": 0.01, "C34": 0.78, "O35": -1.06, "C36": -0.12, "C38": 0.37, "C39": 0.03, "O43": -0.94}, "work_function_eV": {"the_layer_alone": 5.98, "with_it": 4.27}, "wavenumbers_cm-1": "27 43 55 62 81 82 84 92 98 103 122 131 164 167 173 177 183 198 203 215 218 227 235 237 254 271 278 284 285 287 311 318 331 350 387 394 425 436 446 469 479 491 525 531 538 583 594 633 640 645 653 692 703 707 768 774 777 833 834 918 925 931 945 950 956 977 979 988 990 1004 1008 1015 1017 1018 1022 1052 1058 1127 1131 1179 1185 1188 1268 1313 1321 1338 1339 1340 1345 1351 1352 1381 1385 1393 1398 1401 1405 1408 1410 1414 1421 1421 1426 1451 1499 1520 1522 1529 2746 2827 2862 2880 2938 2955 2957 2959 2961 2964 3007 3010 3011 3019 3021 3043 3043 3056 3057 3067 3114", "to_the_nearest_spectators_Å": ["H14–C(l) 2.45", "H3–C(l) 2.72", "H33–C(l) 2.73"], "structure_Å": "Ir1 0.00 0.00 3.24; C2 -1.05 4.11 3.04; H3 -1.07 4.79 2.17; H4 -0.50 4.62 3.85; H5 -2.08 3.91 3.38; C6 -0.35 2.82 2.72; O7 -0.84 1.80 3.29; C8 0.84 2.84 1.89; H9 1.26 3.87 1.93; C10 1.98 1.85 1.86; C11 3.11 2.00 2.87; H12 2.72 2.19 3.88; H13 3.69 1.06 2.89; H14 3.79 2.81 2.59; O15 1.48 0.49 1.86; C16 2.30 0.91 6.73; H17 2.10 0.82 7.80; H18 3.17 0.28 6.46; H19 2.58 1.95 6.50; C20 1.12 0.51 5.89; O21 1.35 0.54 4.63; C22 -0.09 0.16 6.51; H23 -0.13 0.22 7.59; C24 -1.26 -0.27 5.86; C25 -2.50 -0.58 6.66; H26 -3.32 0.07 6.31; H27 -2.81 -1.62 6.47; H28 -2.35 -0.43 7.73; O29 -1.40 -0.45 4.60; C30 1.26 -4.06 3.04; H31 2.26 -3.80 3.42; H32 0.72 -4.64 3.80; H33 1.36 -4.71 2.15; C34 0.48 -2.82 2.73; O35 0.87 -1.79 3.36; C36 -0.67 -2.88 1.84; H37 -1.04 -3.93 1.86; C38 -1.85 -1.95 1.84; C39 -2.94 -2.26 2.86; H40 -2.52 -2.26 3.88; H41 -3.74 -1.51 2.81; H42 -3.37 -3.25 2.65; O43 -1.44 -0.57 1.87; Ir(s) 0.04 2.46 -0.14; Ir(s) 2.76 2.29 -0.13; Ir(s) 1.41 -0.03 -0.18; Ir(s) 0.11 -2.44 -0.16; Ir(s) -2.64 -2.31 -0.13; Ir(s) -1.32 0.02 -0.17; C(l) 3.89 5.11 1.77; C(l) 0.36 7.07 1.81; C(l) 0.05 -7.08 1.81"}, "run_times": ["a search for a fragment's layers with the learned potential PET-MAD (212 atoms): 5,103 s on 16 vCPUs (AMD EPYC).", "anneals by molecular dynamics, and relaxations with a learned potential, and not DFT (162 atoms): 127 s on one shared H100.", "relaxations with a learned potential, and not DFT, 2 runs (162 to 205 atoms): 2 s each on one shared H100.", "rev-vdW-DF2 relaxation of a slab in our DFT code, 10 runs (162 to 205 atoms): 165 to 6,560 s each on 16 vCPUs (AMD EPYC, Intel Xeon).", "a run of our DFT code that needed more memory, 2 runs (162 atoms): 282 to 388 s each on 16 vCPUs (AMD EPYC, Intel Xeon).", "rev-vdW-DF2 single point on a slab in our DFT code, with a search for lower electronic states, 4 runs (162 to 205 atoms): 805 to 1,437 s each on 32 vCPUs (AMD EPYC, Intel Xeon).", "a search for a fragment's poses with the learned potential PET-MAD (193 atoms): 1,381 s on 16 vCPUs (AMD EPYC).", "a search for a fragment's poses among spectators with the learned potential PET-MAD (205 atoms): 1,094 s on 16 vCPUs (AMD EPYC).", "a search for spectators' places around a held fragment with the learned potential PET-MAD (205 atoms): 237 s on 16 vCPUs (AMD EPYC).", "r²SCAN+rVV10 single point on a slab in our DFT code, with a search for lower electronic states (162 atoms): 1,695 s on 16 vCPUs (Intel Xeon).", "optB88-vdW single point on a slab in our DFT code, with a search for lower electronic states (162 atoms): 290 s on 16 vCPUs (AMD EPYC).", "RPBE single point on a slab in our DFT code, with a search for lower electronic states (162 atoms): 220 s on 16 vCPUs (AMD EPYC).", "rev-vdW-DF2 single point on a slab in our DFT code, with a search for lower electronic states (162 atoms): 399 s on 16 vCPUs (Intel Xeon).", "rev-vdW-DF2 force constants of an adsorbate by finite differences in our DFT code, 8 runs (205 atoms): 2,046 to 4,218 s each on 16 vCPUs (AMD EPYC, Intel Xeon).", "r²SCAN+rVV10 single point on a slab in our DFT code, with a search for lower electronic states (205 atoms): 487 s on 32 vCPUs (Intel Xeon).", "optB88-vdW single point on a slab in our DFT code, with a search for lower electronic states (205 atoms): 253 s on 32 vCPUs (AMD EPYC).", "RPBE single point on a slab in our DFT code, with a search for lower electronic states (205 atoms): 220 s on 32 vCPUs (Intel Xeon)."]}